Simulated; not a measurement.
{"formula": "FrNiI3", "space_group": "P6_3/mmc", "property": "a calculation that gave no result", "of": {"calculation": "magnetocrystalline anisotropy", "settings": {"functional": "r2SCAN", "self-consistent": false}}, "method": {"name": "magnetocrystalline anisotropy, for the crystal as relaxed in r²SCAN+U+rVV10 (U = 2.4 eV on Ni)", "program": "dft"}, "notes": ["The remaining notes are on the crystal's structure and ground state.", "Nearly all the compounds of Fr from which the hull is built are copies of like elements' compounds, so a missing competing phase is likelier than usual.", "In our tests on five chlorides and bromides, the gap in r²SCAN with a U was up to 1.5 eV too narrow.", "With spin–orbit coupling a gap in r²SCAN+U+rVV10 is usually too narrow, so it needn't be nearer the real one than the gap without.", "r²SCAN+U+rVV10 can choose the wrong magnetic order, or give one to a crystal that really has none."], "caution": "The crystal's structure or ground state is in some doubt; see the notes after the results.", "structure": {"cell": {"a": 8.059, "c": 6.717}, "sites": [["Fr", "2c", "1/3", "2/3", 0.25], ["Ni", "2a", 0, 0, 0], ["I", "6h", 0.8413, 0.6826, 0.25]], "relaxed_in": "r²SCAN+U+rVV10 (U = 2.4 eV on Ni)", "starting_structure": "a guess, made by putting other elements into another crystal's structure, with its cell estimated from like compounds, by learned potentials and a fit to DFT's volumes"}, "ground_state": {"method": "r²SCAN+U+rVV10", "program": "dft", "energy_above_hull_meV_per_atom": 0, "magnetic_order": "antiferromagnetic"}, "notes_on_the_results": {"notes": ["The anisotropy is not settled, since the spins' response to spin–orbit coupling comes out unstable. An unstable response may be the method's fault, or the calculated collinear order may be no minimum.", "The remaining notes are on the crystal's structure and ground state.", "The ground state's band edges weren't searched for again with spin–orbit coupling, so its gap with that may be too wide."]}, "run_times": {"this_calculation": ["r²SCAN single point with force-theorem magnetic anisotropy, stopped by an error, 3 runs (20 atoms, 18 k-points, spin-polarised): 2.6 to 5.1 min each on 16 vCPUs (Intel Xeon), summing to 11 min."]}}